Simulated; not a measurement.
{"series": "A radical breaks one of a surface atom's bonds (the etchant: X; the surface: Si₀.₅Ge₀.₅(100)-(2×1), with one X on each dimer atom; the site: atom 50, (*Si)₂(*SiX)GeX; the bond: to *Si (a back bond); the atom's end groups: X; the atom's bonds to the solid: 3; the atom that the radical attacks: the reacting one)", "what_changes": "the halogen X", "about": "These values are gathered from the members' own records, and the series may have further members that aren't given here. A pair of members is compared in the methods that have both. The methods disagree on it if two put it in opposite orders, each by more than any stated margin, and it's otherwise too close to tell if one is within that margin. Signs are counted likewise. A percentage is null where the mean size is within the margin. Agreement between methods doesn't show that they're right.", "quantities": [{"quantity": "the reaction energy, in eV", "methods_and_checks": [{"for": ["F"], "about": "Plane-wave PAW DFT on slabs in the DFT code, with no zero-point terms. A learned potential proposed the structures, r²SCAN+rVV10 converged them, and any other method is a single point on those. For five abstractions of H from silanes and germane by H or Br atoms in the gas, whose measured activation energies are 0.03 to 0.22 eV, r²SCAN+rVV10 and HSE06-D3(BJ) gave no barrier, and CCSD(T) on r²SCAN+rVV10's paths was 67% too low, so all missed our mark. The highest step of one atom's removal didn't predict the measured activation energies of eight whole etches of Si and SiO₂, and missed our mark. Three of those, all by halogens or their atoms, had a stage for which no path to a stable product was found, and the other five were off by 0.8 eV on average (about 80%). RPBE has no dispersion term, so can put a state that dispersion binds, as it does a large adsorbed molecule, far too high. The methods' agreement is therefore also counted without it. A value “on a cluster” is a hybrid's on the slab, corrected to the named method on a cluster that is cut from it, and so isn't independent of that hybrid's."}, {"for": ["Cl"], "about": "Plane-wave PAW DFT on slabs in the DFT code, with no zero-point terms. A learned potential proposed the structures, r²SCAN+rVV10 converged them, and any other method is a single point on those. For five abstractions of H from silanes and germane by H or Br atoms in the gas, whose measured activation energies are 0.03 to 0.22 eV, r²SCAN+rVV10 and HSE06-D3(BJ) gave no barrier, and CCSD(T) on r²SCAN+rVV10's paths was 67% too low, so all missed our mark. The highest step of one atom's removal didn't predict the measured activation energies of eight whole etches of Si and SiO₂, and missed our mark. Three of those, all by halogens or their atoms, had a stage for which no path to a stable product was found, and the other five were off by 0.8 eV on average (about 80%). RPBE has no dispersion term, so can put a state that dispersion binds, as it does a large adsorbed molecule, far too high. The methods' agreement is therefore also counted without it."}], "members": [{"member": "F", "note": "Its own record lists a doubt. A search for the etchant's first reaction there has a record of its own.", "r²SCAN+rVV10": -2.96, "HSE06-D3(BJ)": -2.67, "rev-vdW-DF2": -3.11, "RPBE": -2.64, "ωB97M-V on a cluster": -2.73}, {"member": "Cl", "note": "Its own record lists a doubt. A search for the etchant's first reaction there has a record of its own.", "r²SCAN+rVV10": -1.29, "HSE06-D3(BJ)": -1.22, "rev-vdW-DF2": -1.33, "RPBE": -0.59}], "agreement": {"margin": 0.03, "all methods but RPBE and ωB97M-V on a cluster": {"on_each_member's_sign": {"agree": 2, "disagree": 0}, "on_each_pair's_order": {"agree": 1, "disagree": 0}}, "all methods": {"on_each_member's_sign": {"agree": 2, "disagree": 0}, "on_each_pair's_order": {"agree": 1, "disagree": 0}}, "HSE06-D3(BJ) against r²SCAN+rVV10": {"on_each_member's_sign": {"agree": 2, "disagree": 0}, "on_each_pair's_order": {"agree": 1, "disagree": 0}, "mean_difference": 0.18, "mean_absolute_difference_as_percent_of_the_mean_size": 8.5, "mean_absolute_difference_in_changes_between_members_as_percent_of_their_mean_size": 13.2}, "rev-vdW-DF2 against r²SCAN+rVV10": {"on_each_member's_sign": {"agree": 2, "disagree": 0}, "on_each_pair's_order": {"agree": 1, "disagree": 0}, "mean_difference": -0.095, "mean_absolute_difference_as_percent_of_the_mean_size": 4.5, "mean_absolute_difference_in_changes_between_members_as_percent_of_their_mean_size": 6.6}, "RPBE against r²SCAN+rVV10": {"on_each_member's_sign": {"agree": 2, "disagree": 0}, "on_each_pair's_order": {"agree": 1, "disagree": 0}, "mean_difference": 0.51, "mean_absolute_difference_as_percent_of_the_mean_size": 24.0, "mean_absolute_difference_in_changes_between_members_as_percent_of_their_mean_size": 22.8}}}]}